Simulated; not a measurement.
{"formula": "Pd3Cu2Ga4", "space_group": "C2/m", "property": "optical response and colour of a metal", "method": {"name": "r²SCAN", "program": "dft", "known_error": "In our tests on 21 metals, its reflectance near 633 nm missed the measured one by 4 percentage points in the median, but by 19 to 28 in copper, TiN and AuAl₂, and in an earlier test by 38 in VN."}, "notes": ["The spectrum is that of independent particles, without local fields or spin–orbit coupling. The free electrons' damping isn't calculated, but taken as 0.1 eV. The transitions between bands are smeared by 0.1 eV, and their lifetimes, which would smooth peaks and dips, are left out.", "A reflectance is a flat surface's at normal incidence, and the colour is that of its mirror reflection in daylight. They and ε are means over polarisations. The film is free-standing and has that mean ε, and the sunlight is AM1.5G. The sphere is far smaller than the wavelength, and a value for a range is a mean over photon energy.", "r²SCAN puts the filled d bands of Cu too high, so any transitions from them begin too low, in a true metal by some tenths of an eV.", "The lowest plasmon is taken as the first energy at which ε₁ rises through zero with an ε₂ under 2, or under 5 if that zero is sharp. The strongest peak of energy loss can lie far higher. Over 8 eV ε₁ often grazes zero, so the plasmon can be many eV wide, and another zero could have counted. Its energy hasn't been tested against measurement."], "structure": {"cell": {"a": 12.963, "b": 3.092, "c": 8.465, "beta": 131.3}, "sites": [["Pd", "2a", 0, 0, 0], ["Pd", "4i", 0.3528, 0, 0.3188], ["Cu", "4i", 0.3094, 0, 0.6534], ["Ga", "4i", 0.0359, 0, 0.3519], ["Ga", "4i", 0.3361, 0, 0.9898]], "relaxed_in": "r²SCAN", "starting_structure": "a calculated one from the Alexandria database"}, "values": {"unscreened_plasma_energy_of_free_electrons_eV": 5.77, "least_unscreened_plasma_energy_over_polarisations_eV": 5.05, "polarisation_of_plasmon_and_onset": "in the direction in which the crystal conducts best", "lowest_plasmon_eV": 14.75, "interband_onset_eV": null, "reflectance_percent": {"450 nm": 51, "550 nm": 58, "633 nm": 67, "650 nm": 69}, "permittivity_at_633_nm": {"ε1": -11, "ε2": 13}, "interband_ε2": {"0.5 eV": 106, "0.75 eV": 57, "1 eV": 43, "1.25 eV": 34, "1.5 eV": 21, "2 eV": 12, "3 eV": 11, "5 eV": 7.6}, "plasmonic_quality_−ε1/ε2_at_633_nm": 0.83, "colour_CIELAB": {"L*": 81, "a*": 4, "b*": 8, "C*": 9}, "sunlight_absorbed_by_an_opaque_piece_percent": 31, "daylight_through_a_10_nm_film_percent": 33, "width_of_hyperbolic_range_eV": 0.0, "absorption_of_a_small_sphere_in_water_um2_per_um3": {"400 to 700 nm": 21, "700 to 1350 nm": 3.3}, "mean_interband_ε2_from_800_to_2500_nm": 48}, "ground_state": {"method": "r²SCAN", "program": "dft", "energy_above_hull_meV_per_atom": 93, "magnetic_order": "none"}, "notes_on_the_results": {"notes": ["The free electrons' plasma energy is 5.77 eV (6.2 nearly perpendicular to the bc plane, 6.0 along b and 5.0 at 4° from c). The plasmon is given for light polarised in the direction in which the crystal conducts best. With the transitions between bands, the lowest plasmon lies at 14.75 eV, where that polarisation's ε₁ rises through zero and ε₂, with the free electrons' part, is 1.3.", "For light polarised in the direction in which the crystal conducts best, the ε₂ of the transitions between bands is already over 1 at 0.3 eV, the lowest energy that is looked at, so no onset is given. A clear window, in which it stays under 1 just above the plasmon, is looked for only where the plasmon lies under 5 eV.", "At 633 nm, depending on the polarisation, the reflectance runs from 61 to 71%, a contrast of 9 points by the unrounded values.", "The absorption of a small sphere of it in water has no strong, clear peak between 0.5 and 5 eV, but rises to 62 μm² per μm³ by 5 eV. The sphere's plasmon needs ε₁ near −3.5 and a small ε₂.", "From 4.33 eV to 4.65 eV, ε₁ is negative for one polarisation and positive for another, and that is the widest of several such stretches. But to count as hyperbolic it has to be larger in size than ε₂ in both, and no such range is 0.05 eV wide. Within that stretch it comes nearest at 4.52 eV, where ε is −1.8 + 8.7i along c and 0.38 + 8.1i along b."]}, "run_times": {"this_property": ["r²SCAN single point with independent-particle optics (9 atoms, 540 k-points, 129 bands, k·p interpolation between the k-points): 67 s on 16 vCPUs (Intel Xeon)."]}}